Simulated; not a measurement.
{"formula": "Ba2Zn5Si", "space_group": "Cmcm", "property": "orbital make-up of the electronic states", "method": {"name": "r²SCAN, with Löwdin's projections of the states", "program": "our DFT code", "known_error": "In our tests on 61 crystals, our DFT code and VASP agreed within 0.05 eV on a centre and 1 point on a share nine times in ten, but another choice of orbitals often changes a share by 10 to 60% of itself, and typically moves a centre by 0.1 eV, or by 0.3 for an early metal's d and 0.7 for a metal's p."}, "notes": ["Our DFT code projects the states on free atoms' orbitals, made orthogonal by Löwdin's method, and our own script averages over energy, so counts and shares are approximate.", "A shell's centre is the mean energy of the middle 80% of its filled states, over all its element's atoms, and its marks are the means around their 10% and 90% points. Its count includes its share of the bonds, so a formally empty shell has one too.", "In our tests against measurement (in arXiv:1505.05245 and arXiv:2007.11150), r²SCAN put the d states of Zn and Cd 1.6 to 3.2 eV too high.", "Energies are from the Fermi level, and states are counted down to −17 eV. A shell may have gaps between its marks, so its centre is a mean and needn't be a level. Weight in a distant band can pull a mark far out, and the centre too.", "Densities of states are of both spins, and are converged to about 5%, except beside narrow peaks and in dips. Those at the Fermi level are averaged over about 0.1 eV, so beside a steep edge they take in its tail.", "The empty d shell of Ba is projected on for the shares, and not for the counts.", "The d shell of Ba is wide enough to take in part of the neighbours' states, so its weight at the Fermi level can be too high.", "These states are calculated without spin–orbit coupling, which would split Ba 5p."], "caution": "Some of these results are doubtful; see the notes after them.", "structure": {"cell": {"a": 4.899, "b": 16.753, "c": 9.094}, "sites": [["Ba", "4a", 0, 0, 0], ["Ba", "4c", 0, 0.2114, 0.25], ["Zn", "4c", 0, 0.4149, 0.25], ["Zn", "8f", 0, 0.1861, 0.6087], ["Zn", "8f", 0, 0.3526, 0.5172], ["Si", "4c", 0, 0.5647, 0.25]], "relaxed_in": "r²SCAN", "starting_structure": "a calculated one from the Alexandria database"}, "values": {"filled_shells": {"Ba 5p": {"electrons_per_atom": 6.0, "centre_eV": -13.43, "lower_mark_eV": -13.7, "upper_mark_eV": -12.8}, "Zn 3d": {"electrons_per_atom": 10.0, "centre_eV": -7.34, "lower_mark_eV": -7.7, "upper_mark_eV": -7.0}, "Si 3p": {"electrons_per_atom": 4.1, "centre_eV": -1.73, "lower_mark_eV": -4.9, "upper_mark_eV": -0.5}}, "states_at_the_fermi_level_per_eV_per_atom": 0.55, "mean_states_per_eV_per_atom_in_ranges_from_the_fermi_level": {"−1.5 to 0 eV": 0.52, "−0.3 to 0 eV": 0.61, "0 to 0.3 eV": 0.55, "0 to 1.5 eV": 0.37}, "shares_at_the_fermi_level_percent": {"Ba 5d": 41, "Si 3p": 10, "Zn 3d": 1, "the rest": 48}, "states_at_the_fermi_level_per_eV_per_atom_of_its_element": {"Ba 5d": 0.89, "Zn 3d": 0.006, "Si 3p": 0.43}}, "ground_state": {"method": "r²SCAN", "program": "our DFT code", "energy_above_hull_meV_per_atom": 105, "magnetic_order": "none"}, "notes_on_the_results": {"notes": ["Within 1.5 eV of the Fermi level the density of states, per eV and atom and averaged over about 0.1 eV, is highest (0.70) at −0.90 eV. It stays above half of that from −1.53 to −0.63 eV, which reaches beyond those 1.5 eV. Within 1.5 eV of the Fermi level it is lowest (0.22) at +1.25 eV.", "The rest of the states lies in shells that aren't named, such as most elements' outer s, or in no orbital, as between the atoms. At the Fermi level it is so large that the named shells are a poor description. Most metals' empty p shells aren't projected on, so their neighbours' counts and shares take in part of that weight."]}, "run_times": {"this_property": ["Our DFT code, r²SCAN single point with density of states, 2 runs (16 atoms, 256 k-points, 1,568-point k-mesh for the density of states): 53 s to 2.5 min each on 16 vCPUs.", "Of these, the runs added for the analysis of the shells (methods run: r²SCAN) used 14 vCPU-minutes.", "Of these, the runs added for the analysis of the Fermi level (methods run: r²SCAN) used 39 vCPU-minutes.", "A calculation may also rest on runs that weren't added for it."]}}